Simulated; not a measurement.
{"formula": "Sr5Bi3H", "space_group": "I4/mcm", "property": "spin–orbit splittings at the band edges", "method": {"name": "r²SCAN with spin–orbit coupling", "program": "dft", "known_error": "In our tests on 11 semiconductors with no atom heavier than tellurium, r²SCAN's split-off energies were typically 5% under the measured ones (in Carrier and Wei, arXiv:cond-mat/0403409), while its gaps are usually too narrow, and its spin splittings have had only one test against measurement (Sakano et al., arXiv:1205.3005)."}, "notes": ["The bands, and so the gap, were made self-consistent with spin–orbit coupling, with no atom moved.", "The crystal has an inversion, which with time reversal keeps every level twofold, so no band's spins are split.", "Coordinates of k are in the reciprocal axes of the conventional cell.", "The remaining notes are on the crystal's structure and ground state.", "Without spin–orbit coupling, the gap in r²SCAN+rVV10 of a compound of Pb, Bi or Po can be far wider than the real one, as it is in PbTe and Bi₂Te₃.", "With spin–orbit coupling a gap in r²SCAN+rVV10 is usually too narrow, so it needn't be nearer the real one than the gap without."], "caution": "Some of these results are doubtful; see the notes after them.", "structure": {"cell": {"a": 9.081, "c": 14.7}, "sites": [["Sr", "4c", 0, 0, 0], ["Sr", "16l", 0.1498, 0.6498, 0.1422], ["Bi", "4a", 0, 0, 0.25], ["Bi", "8h", 0.3454, 0.8454, 0], ["H", "4b", 0, 0.5, 0.25]], "relaxed_in": "r²SCAN+rVV10", "starting_structure": "a guess, made by putting other elements into another crystal's structure, and relaxing or resizing it with learned potentials"}, "values": {"r²SCAN_gap_without_the_coupling_eV": 0.77, "r²SCAN_gap_with_the_coupling_eV": 0.35, "valence_top_at": "near k = (0, 0, 0.42)", "conduction_bottom_at": "near k = (0.42, 0.42, 0)", "valence_spin_splitting_meV": 0, "valence_spin_splitting_coefficient_α_eV_Å": 0, "conduction_spin_splitting_meV": 0, "conduction_spin_splitting_coefficient_α_eV_Å": 0}, "ground_state": {"method": "r²SCAN+rVV10", "program": "dft", "energy_above_hull_meV_per_atom": 0, "magnetic_order": "none"}, "notes_on_the_results": {"notes": ["In so narrow a gap the coupling may have inverted the bands, which this calculation doesn't check.", "Without the coupling, neither edge is a threefold level that lies clear of the other bands, so no split-off energy is given."]}, "run_times": {"this_property": ["r²SCAN single point, 2 runs (18 atoms): 5 s (16 k-points) and 8 s (75 k-points) on 4 vCPUs (AMD EPYC).", "r²SCAN single point with band energies, 3 runs (18 atoms, 75 k-points): from 8 s (bands at 42 k-points) to 28 s (bands at 10 k-points) on 16 vCPUs, summing to 51 s.", "r²SCAN+SOC single point with band energies (18 atoms, 3×3×3 k-mesh, with a search for the band edges over many further k-points): 31 s on 16 vCPUs (Intel Xeon).", "Together these used 23 vCPU-minutes."]}}